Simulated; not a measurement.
{"formula": "ScTaN2", "space_group": "P6_3/mmc", "property": "plasma frequency and Fermi velocity", "method": {"name": "r²SCAN", "program": "The DFT code and BoltzTraP2 26.3.1", "known_error": "In our tests on 28 metals, its plasma frequencies missed the measured ones by 13% in the median and were mostly too high, most of all in the magnets Fe and FeSn, at 1.7 and 2.6 times the measured."}, "caution": "Some of these results are doubtful; see the notes after them.", "values": {"plasma_frequency_eV": null, "rms_fermi_velocity_1e5_m_per_s": null, "resistivity_times_mean_free_path_1e-16_ohm_m2": null}, "structure": {"cell": {"a": 3.058, "c": 10.591}, "sites": [["Sc", "2a", 0, 0, 0], ["Ta", "2c", "1/3", "2/3", 0.25], ["N", "4f", "1/3", "2/3", 0.6241]], "relaxed_in": "r²SCAN", "starting_structure": "a calculated one from the Materials Project"}, "ground_state": {"method": "r²SCAN", "program": "dft", "energy_above_hull_meV_per_atom": 0, "magnetic_order": "none"}, "notes_on_the_results": {"notes": ["BoltzTraP2 interpolated the bands from 8203 irreducible k-points. The sums over the Fermi surface are at 300 K, without spin–orbit coupling. The plasma frequency is Drude's, unscreened. All electrons are taken to have one mean free path λ, which isn't calculated. Correlations that make electrons heavier are left out. The figures below failed a check, so they are only a guide, and aren't given as values.", "The plasma frequency is 0.55 eV in the ab plane and 0.31 along c, with a root mean square of 0.48. The root-mean-square velocity is 3.98 × 10⁵ m/s.", "The resistivity times λ is 937 × 10⁻¹⁶ Ω m² in the ab plane and 1300 along c, with a harmonic mean of 1000. A product of over 999 isn't given as a value, since it is only rough, and the k-mesh's noise can make it far too low.", "With under 0.02 states per eV and atom at the Fermi level the sums are unsure, since the k-meshes may miss or misjudge such small pockets of carriers.", "These figures aren't quite converged: between the two densest k-meshes that were used, the lowest, the middle and the highest plasma frequency differ by 0.00, 0.03 and 0.03 eV, and their root mean square by 5%.", "The remaining notes are on the crystal's structure and ground state.", "The ground state's bands, in r²SCAN, touch or overlap only slightly, and that functional can close a real gap."]}, "run_times": {"this_property": ["r²SCAN single point with band energies, 2 runs (8 atoms, 676 k-points): 7 s (bands at 81 k-points) and 11 s (bands at 192 k-points) on 4 vCPUs (AMD EPYC).", "r²SCAN single point with band energies, 13 runs (8 atoms, 676 k-points): from 6 s (bands at 320 k-points) to 19 s (bands at 2,051 k-points) on 16 vCPUs (AMD EPYC), summing to 2.4 min.", "BoltzTraP2, band interpolation and Boltzmann transport, 5 runs (8 atoms, 4 bands): from 4 s (81 irreducible k-points) to 64 s (2,880 irreducible k-points) on 4 vCPUs (Intel Xeon), summing to 89 s.", "BoltzTraP2, band interpolation and Boltzmann transport (8 atoms, 4 bands, 8,203 irreducible k-points): 7.9 min on 32 vCPUs (AMD EPYC).", "Together these used 5.0 vCPU-hours."]}}